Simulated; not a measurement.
{"series": "On β-ZrF₄(100), one Zr atom takes one hfac after another", "what_changes": "their number", "about": "These values are gathered from the members' own records, and the series may have further members that aren't given here. A pair of members is compared in the methods that have both. The methods disagree on it if two put it in opposite orders, each by more than any stated margin, and it's otherwise too close to tell if one is within that margin. Signs are counted likewise. A percentage is null where the mean size is within the margin. Agreement between methods doesn't show that they're right.", "quantities": [{"quantity": "the energy to take up the last ligand from its acid, in eV", "methods_and_checks": ["A model of a step in thermal atomic layer etching. Materials and reagents are varied systematically, so this pair needn't be a known or workable etch. Each value is the energy of its equation's right side less the left, so a large positive one is a very unfavourable step. What isn't in square brackets is a gas. Each gas is the one written molecule, though some would condense or form dimers, as those of Al and Ga do strongly. Plane-wave PAW DFT, with no zero-point terms. Learned potentials proposed the structures, r²SCAN+rVV10 converged them, and any other method is a single point on those. RPBE has no dispersion term, so can put a state that dispersion binds, as it does a large adsorbed molecule, far too high. This sort missed our check against the temperatures at which chlorosilanes and TiCl₄ begin to etch fluoride powders, which tests only an order. Over 17 cases, the energy of an atom's whole removal from one flat face in r²SCAN+rVV10 put 28 of 38 like pairs (74%) in the measured order, where the mark was 75% and chance gives 50%. Those cases rest on seven slabs, and no other ligand or sort of surface was tested. With two or more ligands on the atom, one search alone can miss a far lower form. "], "members": [{"member": "1", "note": "[surface] + Hhfac → [Zr with 1 hfac] + HF. hfac is hexafluoroacetylacetonate.", "r²SCAN+rVV10": -0.7, "HSE06-D3(BJ)": -0.58, "rev-vdW-DF2": -0.4, "RPBE": 0.62, "ωB97M-V": -0.74}, {"member": "2", "note": "[Zr with 1 hfac] + Hhfac → [Zr with 2 hfac] + HF. hfac is hexafluoroacetylacetonate.", "r²SCAN+rVV10": -0.03, "HSE06-D3(BJ)": 0.17, "rev-vdW-DF2": 0.23, "RPBE": 1.46, "ωB97M-V": -0.09}, {"member": "3", "note": "[Zr with 2 hfac] + Hhfac → [Zr with 3 hfac] + HF. hfac is hexafluoroacetylacetonate. By a learned potential, the surface with 3 hfac on its Zr atom and 3 F fewer is metastable by about 0.3 eV. Its own record lists a doubt.", "r²SCAN+rVV10": 0.37, "HSE06-D3(BJ)": 0.79, "rev-vdW-DF2": 0.83, "ωB97M-V": 0.36}, {"member": "4", "note": "[Zr with 3 hfac] + Hhfac → [Zr with 4 hfac] + HF. With 4 hfac, the Zr atom has moved 3.0 Å from its site, and is already partly removed. hfac is hexafluoroacetylacetonate. By a learned potential, the surface with 4 hfac on its Zr atom and 4 F fewer is metastable by about 0.4 eV. Its own record lists a doubt.", "r²SCAN+rVV10": 0.86, "ωB97M-V": 0.73}]}, {"quantity": "the energy for the atom to leave with its ligands, in eV", "methods_and_checks": ["A model of a step in thermal atomic layer etching. Materials and reagents are varied systematically, so this pair needn't be a known or workable etch. Each value is the energy of its equation's right side less the left, so a large positive one is a very unfavourable step. What isn't in square brackets is a gas. Each gas is the one written molecule, though some would condense or form dimers, as those of Al and Ga do strongly. Plane-wave PAW DFT, with no zero-point terms. Learned potentials proposed the structures, r²SCAN+rVV10 converged them, and any other method is a single point on those. RPBE has no dispersion term, so can put a state that dispersion binds, as it does a large adsorbed molecule, far too high. This sort missed our check against the temperatures at which chlorosilanes and TiCl₄ begin to etch fluoride powders, which tests only an order. Over 17 cases, the energy of an atom's whole removal from one flat face in r²SCAN+rVV10 put 28 of 38 like pairs (74%) in the measured order, where the mark was 75% and chance gives 50%. Those cases rest on seven slabs, and no other ligand or sort of surface was tested. With two or more ligands on the atom, one search alone can miss a far lower form. "], "members": [{"member": "1", "note": "[Zr with 1 hfac] → [vacancy] + ZrF₃(hfac).", "r²SCAN+rVV10": 4.07, "HSE06-D3(BJ)": 3.61, "rev-vdW-DF2": 2.99, "RPBE": 0.27, "ωB97M-V": 4.11}, {"member": "2", "note": "[Zr with 2 hfac] → [vacancy] + ZrF₂(hfac)₂.", "r²SCAN+rVV10": 3.77, "HSE06-D3(BJ)": 3.16, "rev-vdW-DF2": 2.52, "RPBE": -1.02, "ωB97M-V": 3.81}, {"member": "3", "note": "[Zr with 3 hfac] → [vacancy] + ZrF(hfac)₃. By a learned potential, the surface with 3 hfac on its Zr atom and 3 F fewer is metastable by about 0.3 eV. Its own record lists a doubt.", "r²SCAN+rVV10": 3.3, "HSE06-D3(BJ)": 2.34, "rev-vdW-DF2": 1.71, "ωB97M-V": 3.32}, {"member": "4", "note": "[Zr with 4 hfac] → [vacancy] + Zr(hfac)₄. With 4 hfac, the Zr atom has moved 3.0 Å from its site, and is already partly removed. By a learned potential, the surface with 4 hfac on its Zr atom and 4 F fewer is metastable by about 0.4 eV. Its own record lists a doubt.", "r²SCAN+rVV10": 2.35, "HSE06-D3(BJ)": 1.0, "ωB97M-V": 2.44}]}, {"quantity": "the energy of the whole removal from this site, in eV", "methods_and_checks": ["A model of a step in thermal atomic layer etching. Materials and reagents are varied systematically, so this pair needn't be a known or workable etch. Each value is the energy of its equation's right side less the left, so a large positive one is a very unfavourable step. What isn't in square brackets is a gas. Each gas is the one written molecule, though some would condense or form dimers, as those of Al and Ga do strongly. Plane-wave PAW DFT, with no zero-point terms. Learned potentials proposed the structures, r²SCAN+rVV10 converged them, and any other method is a single point on those. RPBE has no dispersion term, so can put a state that dispersion binds, as it does a large adsorbed molecule, far too high. This sort missed our check against the temperatures at which chlorosilanes and TiCl₄ begin to etch fluoride powders, which tests only an order. Over 17 cases, the energy of an atom's whole removal from one flat face in r²SCAN+rVV10 put 28 of 38 like pairs (74%) in the measured order, where the mark was 75% and chance gives 50%. Those cases rest on seven slabs, and no other ligand or sort of surface was tested. With two or more ligands on the atom, one search alone can miss a far lower form. "], "members": [{"member": "1", "note": "[surface] + Hhfac → [vacancy] + ZrF₃(hfac) + HF.", "r²SCAN+rVV10": 3.36, "HSE06-D3(BJ)": 3.03, "rev-vdW-DF2": 2.59, "RPBE": 0.89, "ωB97M-V": 3.37}, {"member": "2", "note": "[surface] + 2 Hhfac → [vacancy] + ZrF₂(hfac)₂ + 2 HF.", "r²SCAN+rVV10": 3.03, "HSE06-D3(BJ)": 2.75, "rev-vdW-DF2": 2.35, "RPBE": 1.07, "ωB97M-V": 2.98}, {"member": "3", "note": "[surface] + 3 Hhfac → [vacancy] + ZrF(hfac)₃ + 3 HF. Its own record lists a doubt.", "r²SCAN+rVV10": 2.94, "HSE06-D3(BJ)": 2.72, "rev-vdW-DF2": 2.37, "RPBE": 1.54, "ωB97M-V": 2.85}, {"member": "4", "note": "[surface] + 4 Hhfac → [vacancy] + Zr(hfac)₄ + 4 HF. Its own record lists a doubt.", "r²SCAN+rVV10": 2.84, "HSE06-D3(BJ)": 2.69, "rev-vdW-DF2": 2.36, "RPBE": 2.05, "ωB97M-V": 2.7}], "agreement": {"margin": 0.03, "all methods but RPBE": {"on_each_member's_sign": {"agree": 4, "disagree": 0}, "on_each_pair's_order": {"agree": 3, "disagree": 0, "too_close_to_tell": 3}}, "all methods": {"on_each_member's_sign": {"agree": 4, "disagree": 0}, "on_each_pair's_order": {"agree": 0, "disagree": 6}}, "HSE06-D3(BJ) against r²SCAN+rVV10": {"on_each_member's_sign": {"agree": 4, "disagree": 0}, "on_each_pair's_order": {"agree": 4, "disagree": 0, "too_close_to_tell": 2}, "mean_difference": -0.245, "mean_absolute_difference_as_percent_of_the_mean_size": 8.1, "mean_absolute_difference_in_changes_between_members_as_percent_of_their_mean_size": 36.4}, "rev-vdW-DF2 against r²SCAN+rVV10": {"on_each_member's_sign": {"agree": 4, "disagree": 0}, "on_each_pair's_order": {"agree": 3, "disagree": 0, "too_close_to_tell": 3}, "mean_difference": -0.625, "mean_absolute_difference_as_percent_of_the_mean_size": 20.5, "mean_absolute_difference_in_changes_between_members_as_percent_of_their_mean_size": 59.4}, "ωB97M-V against r²SCAN+rVV10": {"on_each_member's_sign": {"agree": 4, "disagree": 0}, "on_each_pair's_order": {"agree": 6, "disagree": 0}, "mean_difference": -0.0675, "mean_absolute_difference_as_percent_of_the_mean_size": 2.4, "mean_absolute_difference_in_changes_between_members_as_percent_of_their_mean_size": 29.7}, "RPBE against r²SCAN+rVV10": {"on_each_member's_sign": {"agree": 4, "disagree": 0}, "on_each_pair's_order": {"agree": 0, "disagree": 6}, "mean_difference": -1.65, "mean_absolute_difference_as_percent_of_the_mean_size": 54.4, "mean_absolute_difference_in_changes_between_members_as_percent_of_their_mean_size": 339.4}}}, {"quantity": "the energy of the whole removal from the bulk crystal, in eV", "methods_and_checks": ["A model of a step in thermal atomic layer etching. Materials and reagents are varied systematically, so this pair needn't be a known or workable etch. Each value is the energy of its equation's right side less the left, so a large positive one is a very unfavourable step. What isn't in square brackets is a gas. Each gas is the one written molecule, though some would condense or form dimers, as those of Al and Ga do strongly. Plane-wave PAW DFT, with no zero-point terms. Learned potentials proposed the structures, r²SCAN+rVV10 converged them, and any other method is a single point on those. RPBE has no dispersion term, so can put a state that dispersion binds, as it does a large adsorbed molecule, far too high. This sort missed our check against the temperatures at which chlorosilanes and TiCl₄ begin to etch fluoride powders, which tests only an order. Over 17 cases, the energy of an atom's whole removal from one flat face in r²SCAN+rVV10 put 28 of 38 like pairs (74%) in the measured order, where the mark was 75% and chance gives 50%. Those cases rest on seven slabs, and no other ligand or sort of surface was tested. With two or more ligands on the atom, one search alone can miss a far lower form. "], "members": [{"member": "1", "note": "[Zr's share of the crystal] + Hhfac → ZrF₃(hfac) + HF.", "r²SCAN+rVV10": 2.51, "HSE06-D3(BJ)": 2.22, "rev-vdW-DF2": 1.91, "RPBE": 0.61, "ωB97M-V": 2.5}, {"member": "2", "note": "[Zr's share of the crystal] + 2 Hhfac → ZrF₂(hfac)₂ + 2 HF.", "r²SCAN+rVV10": 2.17, "HSE06-D3(BJ)": 1.94, "rev-vdW-DF2": 1.68, "RPBE": 0.8, "ωB97M-V": 2.11}, {"member": "3", "note": "[Zr's share of the crystal] + 3 Hhfac → ZrF(hfac)₃ + 3 HF. Its own record lists a doubt.", "r²SCAN+rVV10": 2.08, "HSE06-D3(BJ)": 1.91, "rev-vdW-DF2": 1.7, "RPBE": 1.27, "ωB97M-V": 1.98}, {"member": "4", "note": "[Zr's share of the crystal] + 4 Hhfac → Zr(hfac)₄ + 4 HF. Its own record lists a doubt.", "r²SCAN+rVV10": 1.99, "HSE06-D3(BJ)": 1.88, "rev-vdW-DF2": 1.69, "RPBE": 1.78, "ωB97M-V": 1.83}], "agreement": {"margin": 0.03, "all methods but RPBE": {"on_each_member's_sign": {"agree": 4, "disagree": 0}, "on_each_pair's_order": {"agree": 3, "disagree": 0, "too_close_to_tell": 3}}, "all methods": {"on_each_member's_sign": {"agree": 4, "disagree": 0}, "on_each_pair's_order": {"agree": 0, "disagree": 6}}, "HSE06-D3(BJ) against r²SCAN+rVV10": {"on_each_member's_sign": {"agree": 4, "disagree": 0}, "on_each_pair's_order": {"agree": 4, "disagree": 0, "too_close_to_tell": 2}, "mean_difference": -0.2, "mean_absolute_difference_as_percent_of_the_mean_size": 9.1, "mean_absolute_difference_in_changes_between_members_as_percent_of_their_mean_size": 36.4}, "rev-vdW-DF2 against r²SCAN+rVV10": {"on_each_member's_sign": {"agree": 4, "disagree": 0}, "on_each_pair's_order": {"agree": 3, "disagree": 0, "too_close_to_tell": 3}, "mean_difference": -0.443, "mean_absolute_difference_as_percent_of_the_mean_size": 20.2, "mean_absolute_difference_in_changes_between_members_as_percent_of_their_mean_size": 61.2}, "ωB97M-V against r²SCAN+rVV10": {"on_each_member's_sign": {"agree": 4, "disagree": 0}, "on_each_pair's_order": {"agree": 6, "disagree": 0}, "mean_difference": -0.0825, "mean_absolute_difference_as_percent_of_the_mean_size": 3.8, "mean_absolute_difference_in_changes_between_members_as_percent_of_their_mean_size": 29.7}, "RPBE against r²SCAN+rVV10": {"on_each_member's_sign": {"agree": 4, "disagree": 0}, "on_each_pair's_order": {"agree": 0, "disagree": 6}, "mean_difference": -1.07, "mean_absolute_difference_as_percent_of_the_mean_size": 49.0, "mean_absolute_difference_in_changes_between_members_as_percent_of_their_mean_size": 341.2}}}]}